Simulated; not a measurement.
{"formula": "Hf9Mo4Ge", "space_group": "P6_3/mmc", "property": "orbital make-up of the electronic states", "method": {"name": "r²SCAN, with Löwdin's projections of the states", "program": "our DFT code", "known_error": "In our tests on 61 crystals, our DFT code and VASP agreed within 0.05 eV on a centre and 1 point on a share nine times in ten, but another choice of orbitals often changes a share by 10 to 60% of itself, and typically moves a centre by 0.1 eV, or by 0.3 for an early metal's d and 0.7 for a metal's p."}, "notes": ["Our DFT code projects the states on free atoms' orbitals, made orthogonal by Löwdin's method, and our own script averages over energy, so counts and shares are approximate.", "A shell's centre is the mean energy of the middle 80% of its filled states, over all its element's atoms, and its marks are the means around their 10% and 90% points. Its count includes its share of the bonds, so a formally empty shell has one too.", "Energies are from the Fermi level, and states are counted down to −17 eV. A shell may have gaps between its marks, so its centre is a mean and needn't be a level. Weight in a distant band can pull a mark far out, and the centre too.", "Densities of states are of both spins, and are converged to about 5%, except beside narrow peaks and in dips. Those at the Fermi level are averaged over about 0.1 eV, so beside a steep edge they take in its tail.", "The rest of the states lies in shells that aren't named, such as most elements' outer s, or in no orbital, as between the atoms. Most metals' empty p shells aren't projected on, so their neighbours' counts and shares take in part of that weight.", "These states are calculated without spin–orbit coupling, which would split Hf 5d."], "values": {"filled_shells": {"Hf 5d": {"electrons_per_atom": 2.9, "centre_eV": -1.75, "lower_mark_eV": -3.9, "upper_mark_eV": -0.5}, "Mo 4d": {"electrons_per_atom": 5.3, "centre_eV": -2.1, "lower_mark_eV": -3.8, "upper_mark_eV": -0.7}, "Ge 4s": {"electrons_per_atom": 1.3, "centre_eV": -9.39, "lower_mark_eV": -9.8, "upper_mark_eV": -5.0}, "Ge 4p": {"electrons_per_atom": 3.3, "centre_eV": -3.16, "lower_mark_eV": -5.2, "upper_mark_eV": -1.1}}, "states_at_the_fermi_level_per_eV_per_atom": 0.57, "mean_states_per_eV_per_atom_in_ranges_from_the_fermi_level": {"−1.5 to 0 eV": 1.1, "−0.3 to 0 eV": 0.65, "0 to 0.3 eV": 0.54, "0 to 1.5 eV": 0.93}, "shares_at_the_fermi_level_percent": {"Hf 5d": 58, "Mo 4d": 26, "Ge 4p": 3, "the rest": 13}, "states_at_the_fermi_level_per_eV_per_atom_of_its_element": {"Hf 5d": 0.52, "Mo 4d": 0.52, "Ge 4s": 0.016, "Ge 4p": 0.2}}, "structure": {"cell": {"a": 8.658, "c": 8.666}, "sites": [["Hf", "6h", 0.5391, 0.0782, 0.25], ["Hf", "12k", 0.1967, 0.3934, 0.044], ["Mo", "2a", 0, 0, 0], ["Mo", "6h", 0.8906, 0.7812, 0.25], ["Ge", "2c", "1/3", "2/3", 0.25]], "relaxed_in": "r²SCAN", "starting_structure": "a calculated one from the Materials Project"}, "ground_state": {"method": "r²SCAN", "program": "our DFT code", "energy_above_hull_meV_per_atom": 0, "magnetic_order": "none"}, "notes_on_the_results": {"notes": ["Within 1.5 eV of the Fermi level the density of states, per eV and atom and averaged over about 0.1 eV, is highest (1.70) at −1.40 eV. It stays above half of that from −2.33 to −0.43 eV, which reaches beyond those 1.5 eV. Within 1.5 eV of the Fermi level it is lowest (0.51) at +0.10 eV."]}, "run_times": {"this_property": ["Our DFT code, r²SCAN single point with density of states (28 atoms, 100 k-points, 648-point k-mesh for the density of states): 4.4 min on 16 vCPUs (AMD EPYC)."]}}